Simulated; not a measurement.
{"formula": "BaPb2Te3", "space_group": "Immm", "property": "relaxed structure and formation energy", "method": {"name": "r²SCAN+rVV10", "program": "dft"}, "notes": ["A learned potential took the relaxation's first steps, and DFT finished it. No distortion of lower symmetry was looked for, except any that an order of spins or orbitals brings, so the crystal may be unstable against one.", "The values with spin–orbit coupling rest on a further run, with no atom moved. All the others leave it out. In our tests on four compounds of Pb, formation energies lay 0.12 eV per atom below measured enthalpies on average without the coupling, and 0.03 below with it.", "The hull is built from a list of measured and predicted phases of these elements, in the same method. Most of those were relaxed by a learned potential and then loosely by DFT, which in a few left the potential's cell as it was.", "Without spin–orbit coupling, which lowers free atoms of Tl, Pb, Bi and Po, the cohesive energy is too high.", "A label such as Te1 counts that element's sites, in the structure's order.", "The formation energy is relative to bcc Ba, fcc Pb and trigonal Te.", "Our list of phases has no other structure of this formula, so none was compared.", "Without spin–orbit coupling, the gap in r²SCAN+rVV10 of a compound of Pb, Bi or Po can be far wider than the real one, as it is in PbTe and Bi₂Te₃.", "With spin–orbit coupling a gap in r²SCAN+rVV10 is usually too narrow, so it needn't be nearer the real one than the gap without."], "structure": {"cell": {"a": 4.703, "b": 6.689, "c": 14.204}, "sites": [["Ba", "2a", 0, 0, 0], ["Pb", "4i", 0, 0, 0.3346], ["Te", "2d", 0.5, 0, 0.5], ["Te", "4j", 0.5, 0, 0.1782]], "relaxed_in": "r²SCAN+rVV10", "before_relaxation": {"source": "a calculated one from the Alexandria database", "space_group": "Immm", "cell": {"a": 4.751, "b": 6.758, "c": 14.352}, "sites": [["Ba", "2a", 0, 0, 0], ["Pb", "4i", 0, 0, 0.3344], ["Te", "2d", 0.5, 0, 0.5], ["Te", "4j", 0.5, 0, 0.178]]}}, "values": {"formation_energy_eV_per_atom": -1.001, "energy_above_hull_meV_per_atom": 30, "cohesive_energy_eV_per_atom": 3.66, "band_gap_eV": 1.59, "gap_is_direct": false, "least_direct_gap_eV": 1.72, "density_g_per_cm3": 6.95, "volume_Å3_per_atom": 37.24, "magnetic_order": "none", "formation_energy_with_spin_orbit_eV_per_atom": -0.933, "band_gap_with_spin_orbit_eV": 0.75, "least_direct_gap_with_spin_orbit_eV": 0.85, "dimensions_of_bonding": 3, "is_polar": false, "nearest_neighbours_Å": {"Pb–Te": 3.23, "Ba–Te": 3.34}, "neighbours": {"Ba": "6 Te (2 at 3.34 and 4 at 3.46 Å) [BaTe₆ octahedron, angles 86 to 94°]", "Pb": "6 Te (2 at 3.23, 2 at 3.32 and 2 at 3.35 Å) [PbTe₆ octahedron]", "Te1": "4 Pb at 3.32 Å and 2 Ba at 3.34 Å", "Te2": "4 Pb (2 at 3.23 and 2 at 3.35 Å) and 2 Ba at 3.46 Å"}, "lowest_mixture_of_other_formulas": [{"formula": "PbTe", "space_group": "Fm-3m", "share_of_atoms": 0.667, "formation_energy_eV_per_atom": -0.489, "structure_is_from": "the Materials Project"}, {"formula": "BaTe", "space_group": "Fm-3m", "share_of_atoms": 0.333, "formation_energy_eV_per_atom": -2.114, "structure_is_from": "the Materials Project"}], "energy_above_that_mixture_meV_per_atom": 30}, "notes_on_the_results": {"notes": ["Through its 6 Te, Ba shares edges with 2 Ba and 10 Pb, and corners with 2 Ba (Ba–Te–Ba 180°) and 4 Pb. Through its 6 Te, Pb shares edges with 5 Ba and 7 Pb, and corners with 2 Ba and 4 Pb (Pb–Te–Pb 174 to 180°).", "The relaxed crystal is itself among the listed phases, one from Alexandria.", "No moments survive from a start with parallel spins.", "The band gap is indirect, from the zone-boundary point k = (0, 0, 1) to the zone-boundary point k = (0.5, 0.5, 0). The least direct gap lies at a point near k = (0, 0.59, 0). Here k is in the reciprocal axes of the conventional cell."], "on_the_method": {"known_error": "On compounds with a large volume per atom in our tests, it missed measured formation enthalpies by 0.06 eV per atom and volumes by 1.7% on average. Its competing phases and elements may have used any of our builds. Put on one zero, their energies agreed within 0.13 meV per atom in nine of ten, but about one magnetic run in fifty ended in another state."}}, "run_times": {"relaxation_and_ground_state": ["The learned potential PET-MAD, first guess at the structure, which DFT may not use (6 atoms): 11 s on 4 vCPUs (AMD EPYC).", "r²SCAN+rVV10 single point, 2 runs (6 atoms): 7 s (24 k-points) and 17 s (48 k-points, spin-polarised) on 4 vCPUs (Intel Xeon).", "r²SCAN+rVV10 relaxation (6 atoms, 48 k-points, 5 steps): 16 s on 4 vCPUs (Intel Xeon).", "r²SCAN+rVV10 relaxation (6 atoms, 200 k-points, 5 steps): 11 s on 16 vCPUs (Intel Xeon).", "r²SCAN+rVV10 single point with band energies, 3 runs (6 atoms, 48 k-points): from 18 s (bands at 37 k-points) to 23 s (bands at 63 k-points) on 4 vCPUs (Intel Xeon), summing to 60 s.", "r²SCAN+rVV10+SOC single point with band energies (6 atoms, 24 k-points, bands at 8 k-points): 16 s on 4 vCPUs (Intel Xeon).", "r²SCAN+rVV10+SOC single point with band energies (6 atoms, 24 k-points, with a search for the band edges over many further k-points): 9 s on 16 vCPUs (Intel Xeon).", "Together these used 14 vCPU-minutes."]}}